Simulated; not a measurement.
{"formula": "Zn2WO4", "space_group": "C2/c", "property": "band gap", "method": {"name": "HSE06, without phonons or spin–orbit coupling, but for the values that name the coupling", "program": "dft", "known_error": "In our tests on 31 oxides and halides of Zn, Cd, Ga, In, Ge, Sn or Sb, HSE06's gap was nearly always narrower than the measured one, by 0.55 eV on average."}, "notes": ["HSE06's band edges were sought on its k-mesh, at points where the ground state's bands lie at or near their edges, and where its own levels pointed to a narrower gap. So a place that symmetry doesn't fix is usually taken from those bands, and is only rough.", "Coordinates of k are in the reciprocal axes of the conventional cell."], "caution": "The crystal's structure or ground state is in some doubt; see the notes after the results.", "structure": {"cell": {"a": 7.931, "b": 10.894, "c": 4.792, "beta": 115.25}, "sites": [["Zn", "8f", 0.1431, 0.1196, 0.4663], ["W", "4e", 0, 0.6028, 0.25], ["O", "8f", 0.1516, 0.4501, 0.1587], ["O", "8f", 0.1516, 0.2948, 0.6767]], "relaxed_in": "r²SCAN+U (U = 3 eV on W)", "starting_structure": "a calculated one from the Open Quantum Materials Database"}, "values": {"band_gap_eV": 1.88, "gap_type": "indirect, but nearly direct", "valence_top_at": "near k = (0.42, 0.01, −0.31)", "conduction_bottom_at": "near k = (0.52, 0.03, −0.35)", "least_direct_gap_eV": 1.91, "least_direct_gap_at": "near k = (0.46, 0.03, −0.33)", "band_gap_with_spin_orbit_eV": 1.82}, "ground_state": {"method": "r²SCAN+U", "program": "dft", "energy_above_hull_meV_per_atom": 133, "band_gap_eV": 1.48, "band_gap_with_spin_orbit_eV": 1.42, "magnetic_order": "none"}, "notes_on_the_results": {"notes": ["At their nearest, the two edges' k-points lie 0.08 Å⁻¹ apart.", "The gap with spin–orbit coupling is HSE06's, less the 0.06 eV that the coupling takes from the gap in r²SCAN on this structure.", "The remaining notes are on the crystal's structure and ground state.", "The lowest calculated mixture of competing phases rests on the fitted energy of W, with which that metal's compounds are usually off by 0.1 eV for each of its atoms, and seldom by over 0.3. Alloys and other metal-rich compounds of W are left out in r²SCAN+U, and one of them might lower the mixture."]}, "run_times": {"this_property": ["HSE06 single point with band energies (14 atoms, 90 k-points, bands at 4 k-points): 86 s on 16 vCPUs (AMD EPYC).", "r²SCAN single point, 2 runs (14 atoms): 18 s (60 k-points) and 27 s (200 k-points) on 4 vCPUs (Intel Xeon).", "r²SCAN single point with band energies (14 atoms, 60 k-points, bands at 120 k-points): 7 s on 16 vCPUs (AMD EPYC).", "r²SCAN single point with band energies, 2 runs (14 atoms, 60 k-points): 13 s (bands at 61 k-points) and 21 s (bands at 38 k-points) on 4 vCPUs (Intel Xeon).", "r²SCAN+SOC single point with band energies (14 atoms, 60 k-points, with a search for the band edges): 4.2 min on 16 vCPUs (Intel Xeon).", "Together these used 98 vCPU-minutes.", "Of these, the runs added for a hybrid functional used 23 vCPU-minutes.", "Of these, the runs added for a study of the band edges with spin–orbit coupling used 75 vCPU-minutes."]}}